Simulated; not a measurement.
{"property": "hyperfine couplings of a paramagnetic defect, as ESR and ENDOR would see them", "host": "germanium", "formula": "Ge", "defect": "N on a site of Ge next to a vacancy of Ge", "symbol": "N_Ge–v_Ge", "charge": 0, "spin_S": "1/2", "method": "Every coupling is calculated by DFT, and not measured, in the plane-wave PAW program VASP 6.6.1 (a patched build), with the tensors as in Szász, Hornos, Marsman and Gali (Phys. Rev. B 88, 075202). Each is under its method's name: the screened hybrid HSE06; DD-PBE0, an unscreened hybrid with a share of 1/ε∞ = 0.065 of exact exchange (with ε∞ from HSE06 in our DFT code); the meta-GGA r²SCAN; or the GGA PBEsol. With less exact exchange a trapped carrier tends to spread further. The cell has 216 sites, on the measured lattice (at 298 K, doi:10.1107/S0021889875010965), with one mean-value k-point, a cutoff of 400 eV and the PAW files Ge_GW and N. The starting structure and the spin came from an earlier search over sites, shapes and spins, in r²SCAN and HSE06 in our DFT code. HSE06 relaxed it at that spin, aiming at forces under 0.05 eV/Å. Each method was then made self-consistent at that one structure and spin, from HSE06's orbitals. To show the one k-point's error, which is probably smaller in the hybrids, PBEsol was also run on a 2×2×2 Monkhorst–Pack mesh. The contact term includes VASP's perturbative term for the core's polarisation at N, which VASP finds with a GGA's potential in every method. It leaves out the frozen core's polarisation at Ge. No quadrupole coupling is given for Ge, as the field gradient there depends too much on the PAW file or on spin–orbit coupling. The calculation is scalar-relativistic, with no spin–orbit coupling, and so has no g shift and no orbital term. It has no vibrations either. Nuclear spins, moments and abundances are from EasySpin's table, after Stone (IAEA INDC(NDS)-0658 and 0650).", "lab_check": "For nuclei other than transition-metal guests' own, the method passed its check against 73 measured couplings of 45 centres: HSE06's median error in a coupling's size was 7%, with 65 within 30%. DD-PBE0's was 7%, r²SCAN's 10% and PBEsol's 19%. HSE06's median error in 16 measured quadrupole couplings' sizes was 8%, and 58 of 71 centres had the point group of their source's model. Signs weren't checked, and many of the measured values were read from abstracts or from others' tables. Another 8 measured centres have no finished calculation.", "known_error": "In tests in HSE06 on a few centres, the largest coupling of the atom with the most spin changed by up to 7% in a cell twice as large (5 centres, in SiC, AlN, Si₃N₄ and HfO₂), by up to 3% with a higher cutoff and finer grids (9 centres), and by under 1% when relaxed further (10). In the first two of those tests, weaker couplings changed by up to 11% and 6%. All of those were at the Γ point. For five more centres in smaller cells of InGaZnO₄, In₂O₃ and ZnO, three of them at a mean-value point, the higher cutoff and finer grids changed none by over 4%. In narrower gaps the spin reaches further, and the errors are larger: for Se⁺ in Si, in PBEsol, 512 sites on a mesh changed the nearest Si's coupling by about 20%, and a weaker one by over a factor of two. Each PAW file was tested on a few small radicals or free ions, against all-electron X2C in PySCF in the same functional, with the coupling's operator by our own code. Each isotope below has VASP's error in a for the worst test with s-like spin, and for the worst with pure p or d spin, whose a comes from polarisation alone, where there was such a test. Those errors are percentages of the all-electron HSE06 value, and a positive one lies on the side away from zero. With p or d spin, much of r²SCAN's and PBEsol's difference from HSE06 in a is this error in the core's treatment, so b and the atoms' spins compare the functionals more fairly. The field gradients weren't tested in that way. Quadrupole couplings of B, Zn, Ga, Ge and In may be somewhat off. Searching 61 defects again, with three times the random moves, found a lower state at 7 of their 183 stable charges (4%).", "definitions": "Couplings are for H = S·A·I, with the state's whole spin S, and include the sign of the isotope's magnetic moment. The isotropic part a is the contact term. The axial part b is half of the dipolar principal value of largest size, so an axial tensor has a + 2b along its axis and a − b across it. At g = 2, 28.0 MHz splits a line by 1 mT. Vzz is the electric field gradient's principal value of largest size, and η is |Vxx − Vyy|/|Vzz|. In the methods other than HSE06, b and Vzz are from the principal values whose axes lie nearest to HSE06's. An atom's spin is the net spin, in electrons, of all the space that is nearer to it than to any other atom, so a vacancy's is shared among its neighbours. The parts by angular momentum are those within its PAW sphere, which misses much of a diffuse orbital and can take in some of a neighbour's. Places are in Å from the defect's middle. They and the axes are in the Cartesian frame of the primitive cell below. A small v is a vacancy.", "notes": ["In HSE06 14% of the net spin lies on the half of the cell's atoms that are furthest from the defect and from its main spins, so its couplings probably depend on the cell's size.", "In PBEsol on the mesh a level is partly filled, or a filled one lies above an empty one, so there the state isn't a gapped ground state at this spin.", "In PBEsol the largest coupling of the atom with the most spin differs between the one k-point and the mesh by 54% of the larger, so the other methods' values may be rough too."], "structure_in_HSE06": {"in_words": "One N lies 0.53 Å from a 4-fold site of Ge, with 3 Ge at 1.94 to 1.95 Å. A 4-fold site of Ge is empty, 2.98 Å from the N.", "atoms_as_element_x_y_z_spin": ["N 0.86 0.86 -0.86 0.00", "Ge 1.82 1.83 0.52 0.00", "Ge 1.83 -0.53 -1.83 0.00", "Ge -0.52 1.83 -1.83 0.00", "Ge 0.20 -2.22 2.01 0.04", "Ge -2.02 -2.22 -0.20 0.04", "Ge -2.19 0.37 2.19 0.36"]}, "spin_on_all_atoms_by_element": {"HSE06": {"Ge": 1.0, "N": 0.0}, "DD-PBE0": {"Ge": 1.0, "N": 0.0}, "r²SCAN": {"Ge": 1.0, "N": 0.0}, "PBEsol": {"Ge": 1.0, "N": 0.0}, "PBEsol on the mesh": {"Ge": 0.98, "N": 0.02}}, "isotopes": {"¹⁴N": {"I": "1", "γ/2π_MHz/T": 3.078, "Q_barn": 0.02044, "natural_abundance_percent": 99.632, "tests_on_radicals": {"with s-like spin": {"all_electron_a_in_HSE06_MHz": 127, "VASP's_error_percent": {"HSE06": 2, "r²SCAN": 13, "PBEsol": 5}}, "with pure p spin": {"all_electron_a_in_HSE06_MHz": 26.2, "VASP's_error_percent": {"HSE06": 6, "r²SCAN": 67, "PBEsol": 22}}, "VASP's_error_in_b_in_HSE06_percent": 3}}, "⁷³Ge": {"I": "9/2", "γ/2π_MHz/T": -1.49, "Q_barn": -0.19, "natural_abundance_percent": 7.73, "tests_on_radicals": {"with s-like spin": {"all_electron_a_in_HSE06_MHz": -209, "VASP's_error_percent": {"HSE06": 1, "r²SCAN": -2, "PBEsol": 1}}, "with pure p spin": {"all_electron_a_in_HSE06_MHz": -60.2, "VASP's_error_percent": {"HSE06": -3, "r²SCAN": -14, "PBEsol": 0}}, "VASP's_error_in_b_in_HSE06_percent": 1}}}, "about_the_shells": "No symmetry was imposed on the runs. The approximate point group has those of the crystal's operations that keep the nearby atoms within 0.07 Å (0.2 Å in a flexible network, if its bonds match), and the main spins and their couplings within 15%, in HSE06 or on a mesh if one was run. Spins and tensors are averaged over it, since the supercell and its k-point often have less symmetry than the defect. Where they split like nuclei by more than that, the group found is too low. A shell is the nuclei of one element that lie about as far from the defect's middle and whose principal values match within about 5% of the largest, by symmetry or by chance. Its values are their mean, and its place, neighbours and axis are those of one of them. Only the defect's own atoms, those with the most spin and the most strongly coupled are given, and none that lies nearly as close to the defect's image in the next cell. The values are for one frozen structure, whose spin can be gathered on fewer atoms than ESR finds. A real centre that hops or tunnels between like distortions shows their average, and one on another of the host's sites may differ.", "approximate_point_group": "Cs", "shells": [{"nucleus": "¹⁴N", "count": 1, "role": "the defect's own", "place_Å": "0.86 0.86 -0.86", "from_the_nearest_atom_with_the_most_spin_Å": 4.35, "neighbours": "3 Ge at 1.94 to 1.95 Å", "spin_on_each_atom": {"HSE06": 0.003, "DD-PBE0": 0.004, "r²SCAN": 0.004, "PBEsol": 0.004, "PBEsol on the mesh": 0.021}, "spin_in_its_sphere_in_HSE06": {"p": 0.001}, "isotropic_a_MHz": {"HSE06": -0.08, "DD-PBE0": 0.07, "r²SCAN": 0.17, "PBEsol": 0.88, "PBEsol on the mesh": 1.34}, "core's_part_of_a_in_HSE06_MHz": -0.11, "axial_b_MHz": {"HSE06": 0.11, "DD-PBE0": 0.13, "r²SCAN": 0.13, "PBEsol": 0.15, "PBEsol on the mesh": -0.42}, "principal_values_in_HSE06_MHz": [-0.23, -0.15, 0.15], "axis_of_b_in_HSE06": "0.60 -0.53 -0.60", "quadrupole_coupling_eQVzz/h_MHz": {"HSE06": -4.5, "DD-PBE0": -4.2, "r²SCAN": -4.31, "PBEsol": -3.94, "PBEsol on the mesh": -4.06}, "η_in_HSE06": 0.0}, {"nucleus": "⁷³Ge", "count": 1, "role": "the one with the most spin in HSE06", "caution": "Some of these results are doubtful; see the notes after them.", "place_Å": "-2.19 0.37 2.19", "neighbours": "3 Ge at 2.45 to 2.47 Å", "spin_on_each_atom": {"HSE06": 0.357, "DD-PBE0": 0.274, "r²SCAN": 0.319, "PBEsol": 0.218, "PBEsol on the mesh": 0.101}, "spin_in_its_sphere_in_HSE06": {"s": 0.049, "p": 0.158, "d": -0.001}, "isotropic_a_MHz": {"HSE06": -172, "DD-PBE0": -137, "r²SCAN": -153, "PBEsol": -120, "PBEsol on the mesh": -55.3}, "axial_b_MHz": {"HSE06": -16.5, "DD-PBE0": -12.4, "r²SCAN": -15.1, "PBEsol": -9.57}, "principal_values_in_HSE06_MHz": [-205, -155, -155], "axis_of_b_in_HSE06": "-0.57 0.60 0.57", "notes_on_the_results": {"caution": ["Between the one k-point and the mesh, PBEsol differs by over a third in this shell's largest hyperfine coupling, so every method is rough there."]}}, {"nucleus": "⁷³Ge", "count": 2, "place_Å": "0.20 -2.22 2.01", "from_the_nearest_atom_with_the_most_spin_Å": 3.53, "neighbours": "3 Ge at 2.47 to 2.55 Å", "spin_on_each_atom": {"HSE06": 0.043, "DD-PBE0": 0.042, "r²SCAN": 0.039, "PBEsol": 0.041, "PBEsol on the mesh": 0.035}, "spin_in_its_sphere_in_HSE06": {"s": 0.009, "p": 0.013, "d": 0.003}, "isotropic_a_MHz": {"HSE06": -33.7, "DD-PBE0": -28.5, "r²SCAN": -33.3, "PBEsol": -24.7, "PBEsol on the mesh": -28.2}, "axial_b_MHz": {"HSE06": -1.76, "DD-PBE0": -1.67, "r²SCAN": -1.69, "PBEsol": -1.62, "PBEsol on the mesh": -1.09}, "principal_values_in_HSE06_MHz": [-37.2, -32.4, -31.4], "axis_of_b_in_HSE06": "0.63 -0.61 0.48"}, {"nucleus": "⁷³Ge", "count": 2, "caution": "Some of these results are doubtful; see the notes after them.", "place_Å": "1.88 -3.64 0.86", "from_the_nearest_atom_with_the_most_spin_Å": 5.86, "neighbours": "4 Ge at 2.44 to 2.48 Å", "spin_on_each_atom": {"HSE06": 0.038, "DD-PBE0": 0.036, "r²SCAN": 0.038, "PBEsol": 0.033, "PBEsol on the mesh": 0.019}, "spin_in_its_sphere_in_HSE06": {"s": 0.004, "p": 0.021}, "isotropic_a_MHz": {"HSE06": -10.8, "DD-PBE0": -8.81, "r²SCAN": -11.3, "PBEsol": -7.51, "PBEsol on the mesh": -4.65}, "axial_b_MHz": {"HSE06": -2.28, "DD-PBE0": -2.16, "r²SCAN": -2.31, "PBEsol": -2.01, "PBEsol on the mesh": -0.82}, "principal_values_in_HSE06_MHz": [-15.4, -8.65, -8.41], "axis_of_b_in_HSE06": "-0.60 0.62 0.51", "notes_on_the_results": {"caution": ["Between the one k-point and the mesh, PBEsol differs by over a third in this shell's largest hyperfine coupling, so every method is rough there."]}}, {"nucleus": "⁷³Ge", "count": 2, "caution": "Some of these results are doubtful; see the notes after them.", "place_Å": "-5.08 3.37 2.28", "from_the_nearest_atom_with_the_most_spin_Å": 4.17, "neighbours": "4 Ge at 2.44 to 2.47 Å", "spin_on_each_atom": {"HSE06": 0.038, "DD-PBE0": 0.035, "r²SCAN": 0.037, "PBEsol": 0.032, "PBEsol on the mesh": 0.017}, "spin_in_its_sphere_in_HSE06": {"s": 0.003, "p": 0.021, "d": 0.001}, "isotropic_a_MHz": {"HSE06": -7.34, "DD-PBE0": -6.58, "r²SCAN": -8.01, "PBEsol": -7.28, "PBEsol on the mesh": -4.08}, "axial_b_MHz": {"HSE06": -2.43, "DD-PBE0": -2.18, "r²SCAN": -2.41, "PBEsol": -1.89, "PBEsol on the mesh": -0.86}, "principal_values_in_HSE06_MHz": [-12.2, -5.06, -4.77], "axis_of_b_in_HSE06": "-0.59 0.63 0.50", "notes_on_the_results": {"caution": ["Between the one k-point and the mesh, PBEsol differs by over a third in this shell's largest hyperfine coupling, so every method is rough there."]}}, {"nucleus": "⁷³Ge", "count": 1, "caution": "Some of these results are doubtful; see the notes after them.", "place_Å": "-5.11 0.55 5.11", "from_the_nearest_atom_with_the_most_spin_Å": 4.13, "neighbours": "4 Ge at 2.45 to 2.46 Å", "spin_on_each_atom": {"HSE06": 0.036, "DD-PBE0": 0.033, "r²SCAN": 0.035, "PBEsol": 0.03, "PBEsol on the mesh": 0.015}, "spin_in_its_sphere_in_HSE06": {"s": 0.002, "p": 0.02, "d": 0.001}, "isotropic_a_MHz": {"HSE06": -6.71, "DD-PBE0": -5.55, "r²SCAN": -7.23, "PBEsol": -5.05, "PBEsol on the mesh": -2.4}, "axial_b_MHz": {"HSE06": -2.25, "DD-PBE0": -2.07, "r²SCAN": -2.26, "PBEsol": -1.82, "PBEsol on the mesh": -0.75}, "principal_values_in_HSE06_MHz": [-11.2, -4.54, -4.39], "axis_of_b_in_HSE06": "-0.56 0.61 0.56", "notes_on_the_results": {"caution": ["Between the one k-point and the mesh, PBEsol differs by over a third in this shell's largest hyperfine coupling, so every method is rough there."]}}, {"nucleus": "⁷³Ge", "count": 2, "caution": "Some of these results are doubtful; see the notes after them.", "place_Å": "-3.63 1.91 0.91", "from_the_nearest_atom_with_the_most_spin_Å": 2.47, "neighbours": "4 Ge at 2.45 to 2.47 Å", "spin_on_each_atom": {"HSE06": 0.046, "DD-PBE0": 0.042, "r²SCAN": 0.042, "PBEsol": 0.038, "PBEsol on the mesh": 0.02}, "spin_in_its_sphere_in_HSE06": {"s": 0.002, "p": 0.019, "d": 0.003}, "isotropic_a_MHz": {"HSE06": -5.84, "DD-PBE0": -6.68, "r²SCAN": -7.52, "PBEsol": -8.29, "PBEsol on the mesh": -4.63}, "axial_b_MHz": {"HSE06": -2.42, "DD-PBE0": -2.11, "r²SCAN": -2.29, "PBEsol": -1.83, "PBEsol on the mesh": -0.67}, "principal_values_in_HSE06_MHz": [-10.7, -3.87, -2.98], "axis_of_b_in_HSE06": "-0.56 0.73 -0.41", "notes_on_the_results": {"caution": ["Between the one k-point and the mesh, PBEsol differs by over a third in this shell's largest hyperfine coupling, so every method is rough there."]}}], "agreement_between_methods": {"about": "Each is against HSE06. The overlap is 1 − Σ|s − s′|/Σ(|s| + |s′|) over all atoms, and is 1 where their spins are the same. The counts and the mean are over the shells above that have a principal value of 5 MHz or more in HSE06, and the mean is of the changes' sizes, in the principal value whose axis lies nearest to that of HSE06's largest.", "DD-PBE0": {"overlap_of_the_atoms'_spins": 0.89, "shells_with_the_same_sign_of_a": "6 of 6", "same_strongest_shell": true, "mean_change_in_the_largest_principal_value_percent": 13}, "r²SCAN": {"overlap_of_the_atoms'_spins": 0.94, "shells_with_the_same_sign_of_a": "6 of 6", "same_strongest_shell": true, "mean_change_in_the_largest_principal_value_percent": 6}, "PBEsol": {"overlap_of_the_atoms'_spins": 0.8, "shells_with_the_same_sign_of_a": "6 of 6", "same_strongest_shell": true, "mean_change_in_the_largest_principal_value_percent": 21}}, "host_crystal": {"space_group": "Fd-3m", "primitive_cell_Å": ["0.0000 2.8289 -2.8289", "-2.8285 -2.8288 0.0000", "0.0000 2.8289 2.8289"], "supercell_matrix": [[3, 6, 3], [3, 0, 3], [3, 0, -3]], "nearest_image_Å": 17}, "run_times": ["a rough start in PBEsol or PBEsol+U, an HSE06 relaxation, and the couplings in HSE06 and then in the three other methods, and in PBEsol on a mesh, in VASP (215 atoms): 17,298 s on 32 vCPUs (Intel Xeon)."]}